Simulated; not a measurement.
{"formula": "Na2CuAlF7", "space_group": "Imma", "property": "magnetic ground state among collinear orders", "method": {"name": "r²SCAN+U (U = 3 eV on Cu)", "program": "dft", "known_error": "It can choose the wrong order, or give one to a crystal that really has none, and on three antiferromagnets of divalent Cu in our tests, r²SCAN with a U made the strongest coupling 1.3 to 1.9 times the measured one. Its competing phases and elements may have used any of our builds. Put on one zero, their energies agreed within 0.13 meV per atom in nine of ten, but about one magnetic run in fifty ended in another state."}, "notes": ["The moments are spins alone, and a site's is that within a sphere whose radius is about 0.4 of its atom's shortest bond.", "In our tests on five chlorides and bromides, the gap in r²SCAN with a U was up to 1.5 eV too narrow. We have tested no fluoride, whose gap may be several eV too narrow."], "caution": "Some of these results are doubtful; see the notes after them.", "structure": {"cell": {"a": 6.891, "b": 10.179, "c": 7.429}, "sites": [["Na", "4a", 0, 0, 0], ["Na", "4c", 0.25, 0.25, 0.25], ["Cu", "4d", 0.25, 0.25, 0.75], ["Al", "4b", 0, 0, 0.5], ["F", "4e", 0, 0.25, 0.8563], ["F", "8h", 0, 0.0798, 0.2773], ["F", "16j", 0.1906, 0.1124, 0.5588]], "relaxed_in": "r²SCAN+U (U = 3 eV on Cu)", "starting_structure": "a calculated one from the Open Quantum Materials Database"}, "values": {"magnetic_order": "antiferromagnetic", "kind_of_order_is_decided_in_this_method": true, "net_moment_μB_per_formula_unit": 0.0, "site_moments_μB": {"Cu": [0.82, -0.82]}, "list_of_orders": [{"order": "the ground state's order (spins opposed in all of the Cu–Cu pairs at 3.45 Å, all at 6.30 Å and none at 7.43 Å)", "energy_meV_per_magnetic_atom": -11.6}, {"order": "spins opposed in all of the Cu–Cu pairs at 3.45 Å, half at 6.30 Å and all at 7.43 Å", "energy_meV_per_magnetic_atom": -11.6}, {"order": "spins opposed in all of the Cu–Cu pairs at 3.45 Å, none at 6.30 Å and none at 7.43 Å", "energy_meV_per_magnetic_atom": -11.5}, {"order": "spins opposed in half of the Cu–Cu pairs at 3.45 Å, half at 6.30 Å and none at 7.43 Å", "energy_meV_per_magnetic_atom": -5.7}, {"order": "parallel spins", "energy_meV_per_magnetic_atom": 0}]}, "ground_state": {"method": "r²SCAN+U", "program": "dft", "energy_above_hull_meV_per_atom": 13}, "notes_on_the_results": {"notes": ["By their coarse meshes of k-points, the list's energies can be several meV off.", "Spins are opposed in all of the Cu–Cu pairs at 3.45 Å. The spins form alternating (110) layers, 2.9 Å apart.", "This is the lowest state found from nine collinear starts. The list's distances and energies, per Cu, are from rougher runs with fewer k-points, on the structure relaxed from parallel spins. With the full k-points, and relaxed only where that promised a gain, this state lies 11.6 meV per Cu below parallel spins. Relaxing this order promised next to no gain, so its structure is the one to which the parallel start relaxed. The list leaves out further states, from −5.7 up.", "The electrons with a U may settle in several states, and this is the lowest that a search found in this cell."]}}